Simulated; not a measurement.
{"material": "amorphous SiO₂/largely crystalline HfO₂ with an oxide layer of 75% Sn and 25% Ga", "family": "dipole layers between amorphous silica and largely crystalline hafnia", "design": {"dopant": "Sn", "codopant": "Ga", "share": 25}, "added_cations_1e14_per_cm2": {"Ga": 1.81, "Sn": 5.44}, "method": "Learned potentials made this structure. NEP89 quenched the two films, and PET-MAD relaxed them, and then, with every mass set to 25 u, melted the middle of the stack at 5000 K, held it at 3200 K for 4.5 ps, cooled it to 1400 K in 9 ps and then to 100 K, and relaxed it. r²SCAN at 500 eV (PAW, Γ point, dipole correction) then relaxed it for up to 12 steps, towards 0.12 eV/Å. Atoms tagged 0 stayed where the potentials put them, and those tagged 2 moved as one body. The undoped stacks' and crystalline oxides' values were calculated beforehand in the DFT code, with the same PAW files. A threshold shift is the vacuum step of a blank, which is the same stack with a layer of HfO₂, less this stack's.", "check_against_measurements": "This method missed its check: for six elements, differences between mean shifts were 0.32 V off, where 0.25 was allowed and predicting no change gives 0.44. That supports a large change's direction, and not its size. The other quantities are unchecked. No measured shift was compared for Ga. No measured shift was compared for Sn.", "limits": "There is no silicon channel, gate metal or fixed charge, and the layer was put at the interface by hand. The potentials have no explicit long-range electrostatics. PET-MAD's energies favour large dipoles more than r²SCAN's do, so it probably exaggerates differences between layers. The slab's free faces can set its gap. The melt's height is fixed by an assumed volume for each oxide, which the added thickness mostly repeats.", "note": "This is one small glass. Its step scatters from glass to glass by 0.6 to 1.2 V, depending on the layer, so only the mean of many is a prediction. A state's shares are as the DFT code divides it among the atoms, and another division would give other shares.", "zero_of_the_shifts": "The blank only adds HfO₂ to HfO₂, which should shift nothing, yet its vacuum step lies 0.26 ± 0.05 V from that of the stack with no layer, for an unknown cause. So the zero of these shifts is unsure by about that much, and those from the blank were mostly more negative than the measured ones.", "threshold_shift_of_all_cells_V": {"mean": 0.114, "standard_error": 0.069, "cells": 120, "mean_from_the_stack_with_no_layer": 0.375}, "r2SCAN": {"vacuum_step_hafnia_less_silica_eV": -1.615, "slab_gap_eV": 2.836, "highest_filled_state_shares": {"Si": 0.0, "O": 0.96, "Hf": 0.03, "Sn": 0.01, "Ga": 0.0}, "lowest_empty_state_shares": {"Si": 0.02, "O": 0.59, "Hf": 0.05, "Sn": 0.3, "Ga": 0.04}, "threshold_shift_V": -0.001, "largest_force_left_eV_per_angstrom": 0.06, "dopants": {"Ga": {"effective_coordination_number": 4.36, "oxygen_bond_angstrom": 1.891, "share_of_its_oxygens_on_Si": 0.22, "share_of_its_oxygens_on_Hf": 0.67}, "Sn": {"effective_coordination_number": 4.76, "oxygen_bond_angstrom": 2.028, "share_of_its_oxygens_on_Si": 0.5, "share_of_its_oxygens_on_Hf": 0.38}}, "Si_O_Si_bridges": 42, "oxygens_on_one_Si": 12, "O_O_bonds": 0}, "structure_from_the_learned_potentials": {"cell_angstrom": [10.5, 10.5, 29.0], "elements": "Si O Si O O O O O O Si O O O O Si Si O Si O Si O O O O Si O Si Si O O Si O O Si Si Si O O O Si O Si O O O Si Si Si Si O O O O O O O O O O O Si Si O O Si O O Si O O O O Hf O O O O O O O O O O O Hf Hf Hf O Hf O O O O O Hf Hf O O Hf O Hf O O O Hf O O O O Hf Hf O O Hf O O O O Hf Hf O O Hf Hf O O Hf O O Hf O O O Hf Hf O O O Hf O Hf O Hf O O O O O O Sn Ga O Sn Ga O Sn O O O O Sn Sn O Sn O O O", "tags": "11101010110010101110000110000110000010011010110111100110111000100001110011112122211211121222111221212222121122212221211121121112211112211221222211111111111111111111111", "positions_angstrom": [[5.428, 8.264, 11.625], [0.271, 0.727, 10.272], [1.435, 7.644, 10.292], [9.895, 1.526, 6.111], [2.736, 2.756, 17.917], [2.95, 8.216, 5.389], [3.138, 4.888, 11.65], [3.954, 6.67, 8.813], [5.932, 4.312, 11.952], [10.268, 0.675, 11.808], [7.539, 0.433, 5.342], [5.524, 9.154, 5.314], [1.864, 4.501, 15.226], [8.316, 4.594, 7.754], [7.771, 9.59, 11.26], [4.426, 3.384, 8.637], [2.188, 2.895, 13.042], [7.218, 4.538, 8.892], [1.761, 2.847, 10.443], [0.412, 2.685, 6.654], [1.203, 8.597, 7.3], [1.874, 0.763, 8.278], [1.94, 2.366, 6.237], [8.234, 8.125, 10.776], [9.796, 5.347, 12.907], [10.326, 4.081, 6.089], [7.068, 9.426, 5.784], [8.041, 10.284, 8.383], [0.317, 2.795, 8.283], [5.216, 8.627, 10.061], [1.891, 3.86, 11.743], [9.375, 7.399, 7.334], [2.1, 6.208, 6.883], [9.219, 7.242, 5.717], [4.06, 9.236, 6.043], [2.875, 1.327, 7.088], [9.793, 2.158, 12.184], [3.12, 4.274, 8.308], [8.546, 5.795, 5.392], [7.73, 6.616, 10.939], [6.408, 9.45, 12.151], [1.636, 7.568, 6.11], [8.79, 5.717, 11.682], [5.764, 4.244, 8.283], [7.427, 3.398, 10.019], [6.175, 3.037, 11.024], [8.265, 1.59, 6.219], [4.022, 8.261, 9.036], [2.425, 3.148, 14.604], [4.814, 2.774, 10.13], [7.559, 10.408, 9.896], [0.289, 7.352, 5.184], [3.415, 0.221, 6.044], [8.972, 4.278, 13.825], [2.637, 8.634, 9.786], [9.588, 9.929, 8.048], [7.271, 6.017, 9.537], [6.775, 1.901, 12.032], [8.973, 10.22, 12.105], [7.849, 1.303, 7.798], [10.303, 8.498, 8.097], [2.657, 5.803, 8.358], [1.607, 6.167, 9.558], [7.112, 9.356, 7.416], [8.732, 4.411, 6.21], [4.313, 8.902, 7.594], [8.168, 8.371, 5.182], [1.078, 1.805, 9.347], [1.272, 7.719, 11.867], [0.057, 8.167, 9.635], [4.19, 2.051, 7.734], [7.878, 3.098, 5.718], [0.975, 8.877, 17.432], [5.992, 0.42, 18.332], [0.741, 5.899, 20.244], [2.243, 5.385, 18.281], [0.74, 4.14, 23.817], [4.155, 0.458, 20.069], [4.241, 4.14, 23.817], [0.741, 9.389, 23.817], [9.493, 1.731, 21.807], [0.798, 7.141, 16.621], [4.296, 2.979, 19.939], [7.741, 9.388, 23.816], [4.125, 4.395, 18.504], [9.53, 1.868, 19.604], [6.008, 7.111, 19.69], [4.242, 9.389, 23.817], [2.552, 7.058, 19.66], [5.992, 9.706, 21.997], [5.99, 1.733, 21.808], [9.492, 9.706, 21.996], [7.629, 3.03, 19.601], [4.236, 5.178, 16.62], [2.369, 1.614, 19.626], [2.491, 8.238, 23.388], [4.238, 6.949, 23.755], [1.871, 1.765, 15.365], [9.492, 2.989, 23.39], [0.781, 3.078, 19.772], [4.242, 5.574, 22.287], [7.744, 4.14, 23.818], [7.744, 6.947, 23.758], [4.243, 1.699, 23.764], [9.602, 7.362, 19.711], [2.491, 4.458, 21.999], [2.957, 7.965, 17.71], [4.03, 2.882, 15.001], [9.492, 4.453, 21.995], [5.992, 2.989, 23.39], [9.492, 8.238, 23.388], [9.464, 8.816, 18.05], [0.742, 6.947, 23.761], [4.243, 0.327, 22.291], [2.486, 6.984, 21.803], [4.252, 8.234, 19.912], [0.742, 1.698, 23.763], [2.364, 0.102, 18.126], [2.5, 6.196, 16.165], [7.679, 9.733, 18.529], [2.493, 1.736, 21.809], [7.009, 2.447, 14.961], [7.921, 4.711, 18.55], [2.492, 2.991, 23.392], [0.593, 0.621, 20.111], [0.949, 8.297, 19.462], [4.312, 9.584, 18.315], [5.993, 4.456, 21.999], [5.992, 6.982, 21.805], [5.917, 1.846, 19.706], [7.802, 5.89, 20.212], [9.595, 5.853, 18.361], [7.773, 8.331, 19.974], [7.743, 0.324, 22.29], [0.741, 5.576, 22.287], [9.646, 3.348, 17.934], [5.473, 5.495, 14.358], [7.742, 1.697, 23.759], [0.743, 0.326, 22.29], [4.172, 5.738, 20.125], [7.744, 5.573, 22.288], [9.495, 6.982, 21.805], [5.992, 8.239, 23.387], [2.493, 9.71, 22.0], [6.341, 6.867, 11.792], [4.151, 7.655, 12.369], [0.734, 9.463, 15.316], [10.116, 6.657, 13.82], [9.494, 1.608, 14.847], [3.697, 1.587, 16.599], [0.565, 4.637, 18.793], [0.85, 0.072, 12.887], [8.556, 2.46, 16.396], [0.585, 0.664, 14.607], [4.324, 10.298, 16.361], [1.028, 8.033, 13.781], [0.58, 4.716, 12.136], [5.303, 2.853, 17.401], [8.768, 0.971, 17.76], [6.029, 5.44, 18.477], [8.198, 2.534, 13.282], [4.676, 5.686, 12.598], [7.851, 0.528, 20.158], [5.711, 4.049, 15.658], [7.556, 4.277, 16.585], [6.098, 8.417, 18.078], [2.643, 7.25, 14.537]]}, "structure_after_r2SCAN": {"cell_angstrom": [10.5, 10.5, 29.0], "elements": "Si O Si O O O O O O Si O O O O Si Si O Si O Si O O O O Si O Si Si O O Si O O Si Si Si O O O Si O Si O O O Si Si Si Si O O O O O O O O O O O Si Si O O Si O O Si O O O O Hf O O O O O O O O O O O Hf Hf Hf O Hf O O O O O Hf Hf O O Hf O Hf O O O Hf O O O O Hf Hf O O Hf O O O O Hf Hf O O Hf Hf O O Hf O O Hf O O O Hf Hf O O O Hf O Hf O Hf O O O O O O Sn Ga O Sn Ga O Sn O O O O Sn Sn O Sn O O O", "tags": "11101010110010101110000110000110000010011010110111100110111000100001110011112122211211121222111221212222121122212221211121121112211112211221222211111111111111111111111", "positions_angstrom": [[5.392, 8.184, 11.663], [0.292, 0.708, 10.341], [1.421, 7.616, 10.278], [9.895, 1.526, 6.111], [2.388, 2.249, 17.904], [2.95, 8.216, 5.389], [3.099, 4.812, 11.68], [3.954, 6.67, 8.813], [5.91, 4.196, 12.066], [10.261, 0.541, 11.865], [7.539, 0.433, 5.342], [5.524, 9.154, 5.314], [1.634, 4.238, 15.103], [8.316, 4.594, 7.754], [7.697, 9.56, 11.246], [4.426, 3.384, 8.637], [2.132, 2.71, 12.932], [7.21, 4.551, 8.884], [1.764, 2.835, 10.388], [0.412, 2.685, 6.654], [1.203, 8.597, 7.3], [1.874, 0.763, 8.278], [1.94, 2.366, 6.237], [8.182, 8.102, 10.768], [9.717, 5.26, 12.835], [10.326, 4.081, 6.089], [7.068, 9.426, 5.784], [8.041, 10.284, 8.383], [0.317, 2.795, 8.283], [5.177, 8.575, 10.105], [1.852, 3.783, 11.725], [9.375, 7.399, 7.334], [2.1, 6.208, 6.883], [9.219, 7.242, 5.717], [4.06, 9.236, 6.043], [2.875, 1.327, 7.088], [9.884, 1.992, 12.425], [3.12, 4.274, 8.308], [8.546, 5.795, 5.392], [7.696, 6.59, 10.907], [6.363, 9.386, 12.172], [1.636, 7.568, 6.11], [8.778, 5.655, 11.566], [5.764, 4.244, 8.283], [7.426, 3.445, 10.04], [6.188, 3.008, 11.027], [8.265, 1.59, 6.219], [4.01, 8.258, 9.036], [2.234, 2.892, 14.512], [4.826, 2.781, 10.128], [7.515, 10.386, 9.883], [0.289, 7.352, 5.184], [3.415, 0.221, 6.044], [8.844, 4.21, 13.726], [2.614, 8.62, 9.774], [9.588, 9.929, 8.048], [7.203, 6.041, 9.498], [6.835, 1.824, 11.951], [8.898, 10.179, 12.092], [7.849, 1.303, 7.798], [10.303, 8.498, 8.097], [2.657, 5.803, 8.358], [1.594, 6.148, 9.542], [7.112, 9.356, 7.416], [8.732, 4.411, 6.21], [4.313, 8.902, 7.594], [8.168, 8.371, 5.182], [1.06, 1.78, 9.346], [1.299, 7.627, 11.854], [0.04, 8.16, 9.639], [4.19, 2.051, 7.734], [7.878, 3.098, 5.718], [0.514, 8.461, 17.474], [5.527, -0.008, 18.328], [0.301, 5.408, 20.265], [1.81, 4.928, 18.267], [0.283, 3.66, 23.839], [3.72, 0.008, 20.092], [3.784, 3.66, 23.839], [0.284, 8.909, 23.84], [9.036, 1.251, 21.83], [0.393, 6.74, 16.618], [3.903, 2.54, 19.93], [7.284, 8.908, 23.839], [3.696, 3.959, 18.503], [9.092, 1.396, 19.637], [5.543, 6.672, 19.716], [3.785, 8.909, 23.839], [2.097, 6.593, 19.684], [5.535, 9.226, 22.02], [5.533, 1.253, 21.83], [9.035, 9.226, 22.019], [7.201, 2.572, 19.661], [3.853, 4.818, 16.65], [1.926, 1.127, 19.624], [2.034, 7.758, 23.41], [3.781, 6.468, 23.777], [1.667, 1.516, 15.264], [9.035, 2.509, 23.412], [0.368, 2.601, 19.746], [3.785, 5.094, 22.309], [7.286, 3.659, 23.84], [7.287, 6.467, 23.78], [3.786, 1.219, 23.786], [9.141, 6.906, 19.741], [2.034, 3.978, 22.021], [2.529, 7.515, 17.736], [3.823, 2.592, 14.957], [9.035, 3.973, 22.017], [5.535, 2.508, 23.413], [9.035, 7.758, 23.411], [9.011, 8.375, 18.09], [0.284, 6.467, 23.784], [3.786, -0.153, 22.314], [2.029, 6.504, 21.826], [3.784, 7.79, 19.941], [0.285, 1.218, 23.785], [1.87, -0.43, 18.239], [2.142, 5.924, 16.146], [7.209, 9.267, 18.531], [2.036, 1.256, 21.832], [6.771, 2.228, 14.864], [7.48, 4.257, 18.617], [2.034, 2.51, 23.414], [0.125, 0.153, 20.138], [0.488, 7.81, 19.493], [3.833, 9.153, 18.337], [5.536, 3.976, 22.022], [5.535, 6.502, 21.828], [5.494, 1.384, 19.746], [7.362, 5.443, 20.245], [9.154, 5.4, 18.394], [7.303, 7.875, 19.986], [7.286, -0.156, 22.312], [0.284, 5.096, 22.31], [9.197, 2.886, 17.983], [5.186, 5.33, 14.454], [7.285, 1.217, 23.782], [0.286, -0.154, 22.313], [3.712, 5.277, 20.135], [7.287, 5.093, 22.31], [9.038, 6.501, 21.828], [5.534, 7.759, 23.41], [2.036, 9.23, 22.022], [6.322, 6.79, 11.807], [4.142, 7.563, 12.444], [0.402, 9.224, 15.41], [9.994, 6.592, 13.72], [9.24, 1.386, 14.941], [3.462, 1.277, 16.527], [0.135, 4.186, 18.792], [0.719, -0.249, 12.99], [8.097, 2.046, 16.447], [0.306, 0.42, 14.7], [3.818, 9.913, 16.379], [0.884, 7.99, 13.726], [0.524, 4.609, 12.121], [4.983, 2.483, 17.358], [8.277, 0.525, 17.751], [5.598, 4.995, 18.524], [8.153, 2.419, 13.318], [4.639, 5.591, 12.622], [7.399, 0.053, 20.168], [5.388, 3.815, 15.672], [7.191, 3.936, 16.622], [5.622, 7.972, 18.105], [2.376, 7.119, 14.624]]}, "run_times": ["melt and quench of 2 cells with the learned potential PET-MAD, 64 runs (167 atoms): 2,105 to 6,058 s each on 4 vCPUs (AMD EPYC, Intel Xeon).", "r²SCAN relaxation, 128 runs (167 atoms): 113 to 1,350 s each on 16 vCPUs (AMD EPYC, Intel Xeon).", "HSE06 single point, 4 runs (167 atoms): 551 to 1,048 s each on 16 vCPUs (Intel Xeon)."]}